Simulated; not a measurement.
{"formula": "HfGeTe4", "space_group": "Cmc2_1", "property": "spin–orbit splittings at the band edges", "method": {"name": "r²SCAN with spin–orbit coupling", "program": "dft", "known_error": "In our tests on 11 semiconductors with no atom heavier than tellurium, r²SCAN's split-off energies were typically 5% under the measured ones (in Carrier and Wei, arXiv:cond-mat/0403409), while its gaps are usually too narrow, and its spin splittings have had only one test against measurement (Sakano et al., arXiv:1205.3005)."}, "notes": ["The bands, and so the gap, were made self-consistent with spin–orbit coupling, with no atom moved.", "Coordinates of k are in the reciprocal axes of the conventional cell.", "The remaining notes are on the crystal's structure and ground state.", "With spin–orbit coupling a gap in r²SCAN+rVV10 is usually too narrow, so it needn't be nearer the real one than the gap without."], "caution": "The crystal's structure or ground state is in some doubt; see the notes after the results.", "structure": {"cell": {"a": 3.996, "b": 16.154, "c": 11.028}, "sites": [["Hf", "4a", 0, 0.1531, 0], ["Ge", "4a", 0, 0.2716, 0.1893], ["Te", "4a", 0, 0.1208, 0.7276], ["Te", "4a", 0, 0.2231, 0.4237], ["Te", "4a", 0, 0.3982, 0.6869], ["Te", "4a", 0, 0.4805, 0.4696]], "relaxed_in": "r²SCAN+rVV10", "starting_structure": "a measured one from the Crystallography Open Database"}, "values": {"r²SCAN_gap_without_the_coupling_eV": 0.51, "r²SCAN_gap_with_the_coupling_eV": 0.4, "valence_top_at": "near k = (0.01, 0.98, 0)", "conduction_bottom_at": "near k = (0.01, 0.02, 0.48)", "valence_spin_splitting_meV": 6, "valence_spin_splitting_coefficient_α_eV_Å": 0.28, "conduction_spin_splitting_meV": 4}, "measured": ["Measured: band gap 0.6 eV (UV-vis-NIR absorption).", "Measured: optical gap 0.6 eV (assuming an indirect gap, at room temperature, from a Tauc plot of absorption)."], "ground_state": {"method": "r²SCAN+rVV10", "program": "dft", "energy_above_hull_meV_per_atom": 0, "magnetic_order": "none"}, "notes_on_the_results": {"notes": ["Without the coupling, the valence edge at the zone-boundary point k = (0, 1, 0) has three levels within 449 meV. With it, the second pair of levels there lies 278 meV lower than the first, and the third 604 meV lower. The closest fit to one threefold level has a split-off energy of 354 meV. That doesn't count as a value, since levels so far apart may be unrelated, and fit by chance.", "Without the coupling, the conduction edge isn't a threefold level that lies clear of the other bands, so it gets no split-off energy.", "Spins at the valence edge: the band's two branches lie 6.0 meV apart. The edge lies 0.014 Å⁻¹ from the zone-boundary point k = (0, 1, 0), where time reversal makes them meet, and 1.3 meV higher than the band there. Near that point they part by 2αk, with a linear coefficient α of 0.28 eV Å along [1 0 0] and next to nothing across it. The spins keep mostly to one axis, along [0 1 0]. Their component along it makes up 99% of their squared length, with each direction of k weighted by its splitting squared. Rashba's pattern makes up 61% of the spins' squared length, with the same weights.", "Spins at the conduction edge: the band's two branches lie 4.1 meV apart. The edge lies 0.018 Å⁻¹ from the zone-boundary point k = (0, 0, 0.5), where time reversal makes them meet, and 2.8 meV lower than the band there. At that point the level is fourfold, or nearly, so no one linear coefficient describes it. In the directions that were tried, a step of 0.004 Å⁻¹ parts the two levels nearest the gap as an α of up to 0.12 eV Å would, which doesn't count.", "The remaining notes are on the crystal's structure and ground state.", "In r²SCAN+rVV10, a gap as narrow as this crystal's is often half the real one, or less."]}, "run_times": {"this_property": ["r²SCAN single point, 2 runs (12 atoms): 15 s (24 k-points) and 18 s (120 k-points) on 4 vCPUs.", "r²SCAN single point with band energies, 2 runs (12 atoms, 81 k-points): 27 s (bands at 8 k-points) and 53 s (bands at 99 k-points) on 4 vCPUs.", "r²SCAN+SOC single point with band energies (12 atoms, 81 k-points, with a search for the band edges over many further k-points): 1.9 min on 16 vCPUs (AMD EPYC).", "Together these used 37 vCPU-minutes."]}}